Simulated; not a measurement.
{"material": "amorphous SiO₂/largely crystalline HfO₂ with an oxide layer of 50% Li and 50% Nb", "family": "dipole layers between amorphous silica and largely crystalline hafnia", "design": {"dopant": "Li", "codopant": "Nb", "share": 50}, "added_cations_1e14_per_cm2": {"Li": 3.63, "Nb": 3.63}, "method": "Learned potentials made this structure. NEP89 quenched the two films, and PET-MAD relaxed them, and then, with every mass set to 25 u, melted the middle of the stack at 5000 K, held it at 3200 K for 4.5 ps, cooled it to 1400 K in 9 ps and then to 100 K, and relaxed it. r²SCAN at 500 eV (PAW, Γ point, dipole correction) then relaxed it for up to 12 steps, towards 0.12 eV/Å. Atoms tagged 0 stayed where the potentials put them, and those tagged 2 moved as one body. The undoped stacks' and crystalline oxides' values were calculated beforehand in the DFT code, with the same PAW files. A threshold shift is the vacuum step of a blank, which is the same stack with a layer of HfO₂, less this stack's.", "check_against_measurements": "This method missed its check: for six elements, differences between mean shifts were 0.32 V off, where 0.25 was allowed and predicting no change gives 0.44. That supports a large change's direction, and not its size. The other quantities are unchecked. No measured shift was compared for Li. No measured shift was compared for Nb.", "limits": "There is no silicon channel, gate metal or fixed charge, and the layer was put at the interface by hand. The potentials have no explicit long-range electrostatics. PET-MAD's energies favour large dipoles more than r²SCAN's do, so it probably exaggerates differences between layers. The slab's free faces can set its gap. The melt's height is fixed by an assumed volume for each oxide, which the added thickness mostly repeats.", "note": "This is one small glass. Its step scatters from glass to glass by 0.6 to 1.2 V, depending on the layer, so only the mean of many is a prediction. A state's shares are as the DFT code divides it among the atoms, and another division would give other shares.", "zero_of_the_shifts": "The blank only adds HfO₂ to HfO₂, which should shift nothing, yet its vacuum step lies 0.26 ± 0.05 V from that of the stack with no layer, for an unknown cause. So the zero of these shifts is unsure by about that much, and those from the blank were mostly more negative than the measured ones.", "threshold_shift_of_all_cells_V": {"mean": -0.575, "standard_error": 0.079, "cells": 125, "mean_from_the_stack_with_no_layer": -0.315}, "r2SCAN": {"vacuum_step_hafnia_less_silica_eV": -1.877, "slab_gap_eV": 2.882, "highest_filled_state_shares": {"O": 0.94, "Si": 0.04, "Hf": 0.0, "Nb": 0.0, "Li": 0.02}, "lowest_empty_state_shares": {"O": 0.3, "Si": 0.0, "Hf": 0.06, "Nb": 0.64, "Li": 0.0}, "threshold_shift_V": -0.509, "largest_force_left_eV_per_angstrom": 0.68, "dopants": {"Li": {"effective_coordination_number": 2.76, "oxygen_bond_angstrom": 1.961, "share_of_its_oxygens_on_Si": 0.22, "share_of_its_oxygens_on_Hf": 0.56}, "Nb": {"effective_coordination_number": 5.2, "oxygen_bond_angstrom": 1.959, "share_of_its_oxygens_on_Si": 0.15, "share_of_its_oxygens_on_Hf": 0.7}}, "Si_O_Si_bridges": 44, "oxygens_on_one_Si": 8, "O_O_bonds": 0}, "structure_from_the_learned_potentials": {"cell_angstrom": [10.5, 10.5, 29.0], "elements": "O Si Si Si O O O Si O O O Si Si O Si O Si Si Si O Si O O Si O O O Si Si O O O O O Si O O Si O O Si O O O O Si O O Si O O O O Si O Si O O O Si Si O O Si O O O O O O O O Hf O O Hf O O O O Hf O O Hf Hf O Hf O O O Hf O Hf O O O O O Hf O Hf O O O Hf O O Hf O O Hf Hf O O Hf O O O O Hf Hf O O O O Hf O Hf O O Hf O O O Hf O O O Hf O Hf O O Hf O O O Nb Li O O O Nb O O Li Li O Nb Nb Li O O O", "tags": "11100011111001000110111001011001110001011000001100101011000001110010000121212211121221122211111221212111221211112122221122111122221211222222112111111111111111111111", "positions_angstrom": [[5.276, 2.763, 12.007], [3.26, 5.991, 13.649], [6.611, 7.099, 9.378], [1.159, 3.825, 6.202], [6.919, 7.622, 6.218], [6.469, 1.469, 6.439], [10.432, 4.196, 10.2], [9.47, 3.562, 11.369], [9.262, 0.849, 14.279], [10.24, 2.753, 12.604], [3.533, 8.66, 11.325], [8.874, 3.632, 6.527], [10.361, 4.846, 8.703], [5.704, 0.849, 13.528], [3.841, 4.795, 6.006], [1.033, 4.197, 7.789], [7.846, 0.888, 7.116], [8.209, 1.126, 10.198], [3.355, 10.005, 10.444], [4.77, 3.497, 5.607], [7.438, 5.766, 11.712], [9.717, 0.532, 10.44], [3.393, 5.491, 15.151], [8.081, 8.376, 7.101], [1.217, 0.791, 8.439], [7.647, 7.028, 12.605], [1.856, 8.238, 7.619], [5.813, 9.853, 14.139], [0.515, 10.454, 9.652], [8.982, 2.022, 6.821], [10.392, 9.069, 9.071], [4.402, 6.99, 13.069], [5.696, 7.702, 10.559], [5.909, 5.162, 11.783], [2.26, 1.358, 7.336], [3.602, 4.779, 7.605], [3.718, 9.927, 8.829], [9.945, 2.329, 14.18], [2.317, 4.683, 5.413], [8.575, 4.668, 12.086], [5.608, 1.2, 11.939], [7.567, 8.204, 8.661], [1.594, 2.268, 6.187], [10.159, 4.002, 5.576], [4.715, 6.122, 5.684], [6.066, 3.047, 6.49], [1.919, 10.272, 14.389], [7.011, 0.704, 11.224], [0.318, 7.854, 8.095], [0.245, 6.421, 8.868], [1.772, 10.318, 10.667], [8.157, 9.908, 6.56], [6.912, 5.14, 16.464], [4.162, 3.597, 8.547], [8.424, 2.687, 10.48], [4.898, 8.002, 11.927], [7.372, 3.883, 5.966], [3.384, 2.216, 8.148], [7.768, 0.681, 8.702], [3.17, 9.232, 7.453], [5.41, 7.195, 6.694], [4.077, 4.04, 10.089], [7.577, 6.009, 10.064], [4.646, 4.193, 11.619], [5.585, 6.609, 8.209], [2.811, 0.039, 6.559], [4.367, 0.58, 11.091], [9.612, 7.793, 6.974], [8.996, 4.578, 7.85], [4.389, 8.449, 6.762], [5.712, 3.369, 8.062], [5.814, 9.032, 12.758], [4.23, 0.016, 23.158], [7.122, 9.513, 15.016], [5.703, 0.017, 21.773], [3.098, 0.144, 19.38], [2.938, 8.774, 23.53], [8.223, 7.015, 21.579], [6.434, 2.298, 15.84], [7.054, 8.802, 19.946], [0.28, 1.949, 17.444], [8.226, 3.516, 21.58], [8.846, 3.502, 14.664], [4.23, 3.517, 23.161], [6.815, 5.269, 22.065], [4.313, 8.801, 19.674], [0.436, 5.239, 18.39], [5.698, 7.018, 21.771], [0.131, 1.766, 23.581], [0.131, 8.768, 23.583], [5.203, 1.953, 17.432], [9.602, 8.757, 19.535], [8.361, 3.372, 19.495], [7.263, 1.654, 19.986], [1.807, 5.238, 19.961], [2.977, 0.018, 21.572], [5.378, 8.765, 23.586], [1.794, 8.833, 19.611], [9.482, 3.516, 23.161], [6.979, 5.308, 19.789], [1.564, 5.271, 22.059], [1.928, 1.779, 19.993], [9.535, 5.26, 19.813], [3.4, 4.726, 12.567], [1.568, 1.769, 22.058], [0.446, 7.02, 21.768], [4.525, 9.567, 15.107], [6.818, 1.767, 22.066], [4.34, 1.859, 19.316], [10.022, 10.355, 17.634], [8.687, 10.35, 15.915], [8.484, 7.075, 19.487], [5.702, 3.518, 21.774], [9.702, 1.852, 19.293], [1.567, 8.769, 22.056], [0.452, 0.018, 21.767], [0.129, 5.268, 23.584], [5.376, 5.268, 23.587], [9.792, 6.906, 17.775], [3.07, 3.494, 19.429], [9.48, 7.017, 23.161], [8.228, 0.011, 21.58], [4.357, 5.266, 19.637], [6.781, 3.355, 18.176], [7.072, 7.126, 17.997], [8.532, 0.073, 19.384], [2.975, 3.519, 21.577], [9.485, 0.015, 23.16], [8.189, 5.269, 23.534], [8.191, 1.769, 23.535], [0.57, 8.571, 17.894], [2.935, 5.273, 23.53], [2.197, 8.8, 16.555], [4.396, 3.877, 17.613], [6.816, 8.767, 22.064], [2.971, 7.026, 21.575], [0.45, 3.519, 21.768], [2.939, 1.77, 23.529], [4.227, 7.019, 23.159], [5.379, 1.767, 23.587], [3.207, 7.026, 19.445], [1.979, 0.61, 17.65], [8.189, 8.766, 23.537], [5.819, 8.792, 18.326], [1.572, 3.549, 17.966], [10.092, 8.726, 15.644], [9.438, 3.928, 17.598], [0.896, 8.617, 14.176], [8.12, 6.7, 16.429], [10.332, 8.835, 12.834], [4.546, 10.392, 17.684], [1.899, 7.028, 13.746], [7.821, 3.442, 16.214], [3.722, 1.748, 16.033], [8.774, 1.734, 16.75], [3.136, 6.878, 16.406], [3.334, 3.782, 15.854], [0.553, 2.336, 15.41], [3.037, 10.448, 15.919], [5.806, 5.32, 18.222], [8.452, 8.568, 12.474], [1.827, 6.727, 17.951], [4.634, 6.989, 17.834], [7.335, 10.151, 17.746]]}, "structure_after_r2SCAN": {"cell_angstrom": [10.5, 10.5, 29.0], "elements": "O Si Si Si O O O Si O O O Si Si O Si O Si Si Si O Si O O Si O O O Si Si O O O O O Si O O Si O O Si O O O O Si O O Si O O O O Si O Si O O O Si Si O O Si O O O O O O O O Hf O O Hf O O O O Hf O O Hf Hf O Hf O O O Hf O Hf O O O O O Hf O Hf O O O Hf O O Hf O O Hf Hf O O Hf O O O O Hf Hf O O O O Hf O Hf O O Hf O O O Hf O O O Hf O Hf O O Hf O O O Nb Li O O O Nb O O Li Li O Nb Nb Li O O O", "tags": "11100011111001000110111001011001110001011000001100101011000001110010000121212211121221122211111221212111221211112122221122111122221211222222112111111111111111111111", "positions_angstrom": [[5.262, 2.714, 12.004], [3.236, 5.936, 13.496], [6.629, 7.082, 9.353], [1.159, 3.825, 6.202], [6.919, 7.622, 6.218], [6.469, 1.469, 6.439], [10.499, 4.178, 10.157], [9.523, 3.55, 11.277], [9.365, 0.783, 13.932], [10.406, 2.708, 12.372], [3.462, 8.621, 11.274], [8.874, 3.632, 6.527], [10.361, 4.846, 8.703], [5.708, 0.749, 13.451], [3.841, 4.795, 6.006], [1.033, 4.197, 7.789], [7.846, 0.888, 7.116], [8.214, 1.147, 10.171], [3.322, 9.994, 10.421], [4.77, 3.497, 5.607], [7.472, 5.705, 11.717], [9.715, 0.56, 10.421], [3.353, 5.425, 14.984], [8.081, 8.376, 7.101], [1.217, 0.791, 8.439], [7.557, 6.863, 12.782], [1.856, 8.238, 7.619], [5.938, 9.718, 13.922], [0.502, 10.462, 9.64], [8.982, 2.022, 6.821], [10.392, 9.069, 9.071], [4.426, 6.949, 13.008], [5.609, 7.576, 10.484], [5.972, 5.065, 11.734], [2.26, 1.358, 7.336], [3.602, 4.779, 7.605], [3.718, 9.927, 8.829], [10.093, 2.238, 13.905], [2.317, 4.683, 5.413], [8.687, 4.683, 12.036], [5.604, 1.162, 11.881], [7.567, 8.204, 8.661], [1.594, 2.268, 6.187], [10.159, 4.002, 5.576], [4.715, 6.122, 5.684], [6.066, 3.047, 6.49], [2.164, 10.144, 13.958], [7.013, 0.718, 11.179], [0.318, 7.854, 8.095], [0.245, 6.421, 8.868], [1.752, 10.322, 10.662], [8.157, 9.908, 6.56], [6.805, 5.031, 15.888], [4.162, 3.597, 8.547], [8.414, 2.718, 10.431], [4.828, 7.942, 11.818], [7.372, 3.883, 5.966], [3.384, 2.216, 8.148], [7.768, 0.681, 8.702], [3.17, 9.232, 7.453], [5.41, 7.195, 6.694], [4.091, 4.02, 10.074], [7.648, 6.096, 10.122], [4.676, 4.142, 11.574], [5.585, 6.609, 8.209], [2.811, 0.039, 6.559], [4.343, 0.552, 11.071], [9.612, 7.793, 6.974], [8.996, 4.578, 7.85], [4.389, 8.449, 6.762], [5.712, 3.369, 8.062], [5.837, 8.987, 12.501], [4.31, -0.023, 22.643], [7.389, 9.292, 14.522], [5.783, -0.022, 21.258], [3.213, 0.118, 18.911], [3.018, 8.735, 23.015], [8.303, 6.977, 21.063], [6.579, 2.186, 15.45], [7.118, 8.746, 19.43], [0.418, 1.877, 17.118], [8.306, 3.478, 21.064], [9.023, 3.434, 14.35], [4.31, 3.478, 22.645], [6.894, 5.231, 21.549], [4.402, 8.743, 19.185], [0.496, 5.212, 17.926], [5.778, 6.979, 21.255], [0.211, 1.728, 23.066], [0.211, 8.729, 23.068], [5.304, 1.948, 17.002], [9.657, 8.719, 19.087], [8.45, 3.35, 19.012], [7.31, 1.607, 19.454], [1.89, 5.195, 19.466], [3.057, -0.021, 21.057], [5.458, 8.727, 23.071], [1.878, 8.805, 19.147], [9.562, 3.478, 22.646], [7.064, 5.288, 19.3], [1.644, 5.232, 21.544], [1.968, 1.741, 19.447], [9.619, 5.211, 19.371], [3.415, 4.689, 12.446], [1.648, 1.73, 21.542], [0.526, 6.981, 21.253], [4.781, 9.323, 14.994], [6.898, 1.728, 21.551], [4.404, 1.855, 18.877], [10.145, 10.351, 17.279], [8.812, 10.295, 15.575], [8.545, 7.024, 18.961], [5.782, 3.479, 21.258], [9.784, 1.84, 18.906], [1.647, 8.73, 21.541], [0.531, -0.02, 21.252], [0.209, 5.23, 23.068], [5.456, 5.229, 23.071], [9.903, 6.874, 17.382], [3.169, 3.485, 18.918], [9.56, 6.979, 22.645], [8.308, -0.028, 21.065], [4.452, 5.252, 19.142], [6.851, 3.381, 17.726], [7.103, 7.02, 17.485], [8.617, 0.038, 18.911], [3.055, 3.48, 21.061], [9.565, -0.024, 22.644], [8.269, 5.231, 23.019], [8.271, 1.73, 23.02], [0.634, 8.512, 17.453], [3.015, 5.234, 23.014], [2.306, 8.761, 16.143], [4.45, 3.826, 17.161], [6.896, 8.729, 21.548], [3.051, 6.988, 21.059], [0.53, 3.481, 21.253], [3.019, 1.731, 23.014], [4.307, 6.98, 22.644], [5.459, 1.728, 23.071], [3.293, 6.996, 18.95], [2.111, 0.547, 17.172], [8.269, 8.728, 23.021], [5.886, 8.729, 17.82], [1.675, 3.54, 17.456], [10.27, 8.733, 15.358], [9.481, 3.924, 17.168], [0.996, 8.576, 13.85], [7.256, 6.687, 14.715], [10.35, 8.808, 12.578], [4.665, 10.41, 17.31], [1.865, 6.914, 13.47], [7.899, 3.409, 15.824], [3.846, 1.678, 15.588], [8.885, 1.698, 16.401], [3.174, 6.922, 16.056], [3.181, 3.684, 15.592], [0.726, 2.195, 15.093], [3.195, 10.38, 15.536], [5.898, 5.318, 17.712], [8.422, 8.484, 12.622], [1.904, 6.696, 17.493], [4.684, 6.961, 17.335], [7.447, 10.054, 17.245]]}, "run_times": ["melt and quench of 2 cells with the learned potential PET-MAD, 64 runs (164 atoms): 2,127 to 5,883 s each on 4 vCPUs (AMD EPYC, Intel Xeon).", "r²SCAN relaxation, 125 runs (164 atoms): 100 to 627 s each on 16 vCPUs (AMD EPYC, Intel Xeon).", "HSE06 single point, 4 runs (164 atoms): 667 to 823 s each on 16 vCPUs (AMD EPYC, Intel Xeon)."]}